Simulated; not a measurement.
{"series": "HfO2 with 2 X on cation sites, 1 Si on cation sites and 1 anion vacancy, in a cell of 32 formula units, stress-free", "what_changes": "the element X", "about": "These values are gathered from the members' own records, and the series may have further members that aren't given here. A pair of members is compared in the methods that have both. The methods disagree on it if two put it in opposite orders, each by more than any stated margin, and it's otherwise too close to tell if one is within that margin. Signs are counted likewise. A percentage is null where the mean size is within the margin. Agreement between methods doesn't show that they're right.", "quantities": [{"quantity": "the monoclinic (P2₁/c) phase's energy over the polar phase's, in meV per formula unit", "methods_and_checks": ["DFT, from structures that the learned potential PET-MAD proposed. Each semilocal functional has its own relaxations, and any other method is a single point on those of r²SCAN+rVV10. The nearest checks against measurements follow, for r²SCAN+rVV10. The tetragonal phase's energy over the monoclinic's at 0 K, against the heats of that change in hot HfO2 and ZrO2: 28% too high on 2 values (mark 30%); the change is 98% off. This missed our marks. Whether the dopants with which one lab found a high remanent polarisation (Y, La, Sr, Ba, Nd, Sm and Er) favour polar over monoclinic HfO2, at 6.25%, more than those with a low one (Al, Ga, In, Mg, Co and Ni): 42 of 42 pairs go the right way. This met our marks. The order within either group wasn't tested. Which way HfO2's phases move with more Y, Sr, Ba, Mg or Ce, against experiment: 5 of 6 go the right way. This met our marks. The wrong one is Mg's."], "members": [{"member": "Al", "r²SCAN+rVV10": -32.9, "r²SCAN": -51.4, "PBEsol": -45.7, "LDA": -31.7, "HSE06": -61.0}, {"member": "Y", "r²SCAN+rVV10": -31.5, "r²SCAN": -49.3, "PBEsol": -47.5, "LDA": -35.0, "HSE06": -59.0}, {"member": "La", "note": "Its own record lists a doubt. Of two searches for the stress-free polar phase, before any neutral vacancy was added, the less distorted cell was kept, which lay 11% of the way to another phase or variant. The other, at 39%, was 2 meV per formula unit lower in r²SCAN+rVV10.", "r²SCAN+rVV10": -23.0, "r²SCAN": -40.8, "PBEsol": -36.2, "LDA": -23.2, "HSE06": -50.2}, {"member": "Gd", "r²SCAN+rVV10": -29.4, "r²SCAN": -47.3, "PBEsol": -45.6, "LDA": -33.0, "HSE06": -56.9}], "agreement": {"margin": 2.0, "all methods": {"on_each_member's_sign": {"agree": 4, "disagree": 0}, "on_each_pair's_order": {"agree": 3, "disagree": 1, "too_close_to_tell": 2}}, "r²SCAN against r²SCAN+rVV10": {"on_each_member's_sign": {"agree": 4, "disagree": 0}, "on_each_pair's_order": {"agree": 4, "disagree": 0, "too_close_to_tell": 2}, "mean_difference": -18.0, "mean_absolute_difference_as_percent_of_the_mean_size": 61.6, "mean_absolute_difference_in_changes_between_members_as_percent_of_their_mean_size": 6.9}, "PBEsol against r²SCAN+rVV10": {"on_each_member's_sign": {"agree": 4, "disagree": 0}, "on_each_pair's_order": {"agree": 3, "disagree": 0, "too_close_to_tell": 3}, "mean_difference": -14.6, "mean_absolute_difference_as_percent_of_the_mean_size": 49.8, "mean_absolute_difference_in_changes_between_members_as_percent_of_their_mean_size": 40.9}, "LDA against r²SCAN+rVV10": {"on_each_member's_sign": {"agree": 4, "disagree": 0}, "on_each_pair's_order": {"agree": 3, "disagree": 0, "too_close_to_tell": 3}, "mean_difference": -1.53, "mean_absolute_difference_as_percent_of_the_mean_size": 7.3, "mean_absolute_difference_in_changes_between_members_as_percent_of_their_mean_size": 55.7}, "HSE06 against r²SCAN+rVV10": {"on_each_member's_sign": {"agree": 4, "disagree": 0}, "on_each_pair's_order": {"agree": 5, "disagree": 0, "too_close_to_tell": 1}, "mean_difference": -27.6, "mean_absolute_difference_as_percent_of_the_mean_size": 94.4, "mean_absolute_difference_in_changes_between_members_as_percent_of_their_mean_size": 8.5}}}, {"quantity": "the tetragonal (P4₂/nmc) phase's energy over the polar phase's, in meV per formula unit", "methods_and_checks": ["DFT, from structures that the learned potential PET-MAD proposed. Each semilocal functional has its own relaxations, and any other method is a single point on those of r²SCAN+rVV10. The nearest checks against measurements follow, for r²SCAN+rVV10. The tetragonal phase's energy over the monoclinic's at 0 K, against the heats of that change in hot HfO2 and ZrO2: 28% too high on 2 values (mark 30%); the change is 98% off. This missed our marks. Whether the dopants with which one lab found a high remanent polarisation (Y, La, Sr, Ba, Nd, Sm and Er) favour polar over monoclinic HfO2, at 6.25%, more than those with a low one (Al, Ga, In, Mg, Co and Ni): 42 of 42 pairs go the right way. This met our marks. The order within either group wasn't tested. Which way HfO2's phases move with more Y, Sr, Ba, Mg or Ce, against experiment: 5 of 6 go the right way. This met our marks. The wrong one is Mg's."], "members": [{"member": "Al", "note": "Its own record lists a doubt. The cell that is listed as tetragonal is so only on average. It has distorted with the cell's own period, and only 39% of the Hf and Zr that could have eight bonds keep them. An undistorted tetragonal phase would lie higher.", "r²SCAN+rVV10": -30.1, "r²SCAN": -31.8, "PBEsol": -24.3, "LDA": -25.1, "HSE06": -34.8}, {"member": "Y", "note": "Its own record lists a doubt. Of the Hf and Zr that could have eight bonds in the tetragonal cell, fewer keep them in r²SCAN (43%) than in r²SCAN+rVV10 (91%). So that cell has distorted there, and part of the difference between the functionals is one of structure.", "r²SCAN+rVV10": 2.7, "PBEsol": 2.7, "LDA": -9.6, "HSE06": 5.6}, {"member": "La", "note": "Its own record lists a doubt. Of two searches for the stress-free polar phase, before any neutral vacancy was added, the less distorted cell was kept, which lay 11% of the way to another phase or variant. The other, at 39%, was 2 meV per formula unit lower in r²SCAN+rVV10. The cell that is listed as tetragonal is so only on average. It has distorted with the cell's own period, and only 67% of the Hf and Zr that could have eight bonds keep them. An undistorted tetragonal phase would lie higher.", "r²SCAN+rVV10": -10.7, "r²SCAN": -8.1, "PBEsol": -7.2, "LDA": -19.5, "HSE06": -8.4}, {"member": "Gd", "note": "Its own record lists a doubt. The cell that is listed as tetragonal is so only on average. It has distorted with the cell's own period, and only 47% of the Hf and Zr that could have eight bonds keep them. An undistorted tetragonal phase would lie higher.", "r²SCAN+rVV10": -10.0, "r²SCAN": -9.9, "PBEsol": -8.7, "LDA": -13.2, "HSE06": -13.4}]}, {"quantity": "the polar phase's gap, in eV", "methods_and_checks": ["DFT, from structures that the learned potential PET-MAD proposed. Each semilocal functional has its own relaxations, and any other method is a single point on those of r²SCAN+rVV10. The gap counts a defect's level. The nearest checks against measurements follow. The HSE06 gap, against a film of Hf0.5Zr0.5O2: 6% too high on 1 value (mark 10%). This met our marks."], "members": [{"member": "Al", "r²SCAN+rVV10": 4.35, "r²SCAN": 4.38, "PBEsol": 3.86, "LDA": 3.85, "HSE06": 5.5}, {"member": "Y", "r²SCAN+rVV10": 4.47, "r²SCAN": 4.52, "PBEsol": 3.94, "LDA": 3.9, "HSE06": 5.59}, {"member": "La", "note": "Its own record lists a doubt. Of two searches for the stress-free polar phase, before any neutral vacancy was added, the less distorted cell was kept, which lay 11% of the way to another phase or variant. The other, at 39%, was 2 meV per formula unit lower in r²SCAN+rVV10.", "r²SCAN+rVV10": 4.44, "r²SCAN": 4.51, "PBEsol": 3.94, "LDA": 3.9, "HSE06": 5.61}, {"member": "Gd", "r²SCAN+rVV10": 4.48, "r²SCAN": 4.53, "PBEsol": 3.95, "LDA": 3.92, "HSE06": 5.61}], "agreement": {"margin": 0.03, "all methods": {"on_each_member's_sign": {"agree": 4, "disagree": 0}, "on_each_pair's_order": {"agree": 3, "disagree": 0, "too_close_to_tell": 3}}, "r²SCAN against r²SCAN+rVV10": {"on_each_member's_sign": {"agree": 4, "disagree": 0}, "on_each_pair's_order": {"agree": 3, "disagree": 0, "too_close_to_tell": 3}, "mean_difference": 0.05, "mean_absolute_difference_as_percent_of_the_mean_size": 1.1, "mean_absolute_difference_in_changes_between_members_as_percent_of_their_mean_size": 28.6}, "PBEsol against r²SCAN+rVV10": {"on_each_member's_sign": {"agree": 4, "disagree": 0}, "on_each_pair's_order": {"agree": 3, "disagree": 0, "too_close_to_tell": 3}, "mean_difference": -0.513, "mean_absolute_difference_as_percent_of_the_mean_size": 11.6, "mean_absolute_difference_in_changes_between_members_as_percent_of_their_mean_size": 35.7}, "LDA against r²SCAN+rVV10": {"on_each_member's_sign": {"agree": 4, "disagree": 0}, "on_each_pair's_order": {"agree": 3, "disagree": 0, "too_close_to_tell": 3}, "mean_difference": -0.543, "mean_absolute_difference_as_percent_of_the_mean_size": 12.2, "mean_absolute_difference_in_changes_between_members_as_percent_of_their_mean_size": 54.8}, "HSE06 against r²SCAN+rVV10": {"on_each_member's_sign": {"agree": 4, "disagree": 0}, "on_each_pair's_order": {"agree": 3, "disagree": 0, "too_close_to_tell": 3}, "mean_difference": 1.14, "mean_absolute_difference_as_percent_of_the_mean_size": 25.8, "mean_absolute_difference_in_changes_between_members_as_percent_of_their_mean_size": 40.5}}}, {"quantity": "the barrier to uniform reversal by the tetragonal structure, in meV per formula unit", "methods_and_checks": ["DFT, from structures that the learned potential PET-MAD proposed. Each semilocal functional has its own relaxations, and any other method is a single point on those of r²SCAN+rVV10. A barrier is its top over the starting state, so it leaves out the larger climb from any lower structure on the way. Barriers have no measured values. The nearest checks against measurements follow, for r²SCAN+rVV10. The steepest slope of a uniform reversal's energy against its polarisation, on the route where it's least, against the coercive fields along c of (111) HfO2 films with Ce, Y or Zr: 7.7 times as large on 5 values (mark 50%). This missed our marks. Films switch by nuclei and moving walls."], "members": [{"member": "Al", "r²SCAN+rVV10": 67.0, "r²SCAN": 63.5, "PBEsol": 66.5, "LDA": 69.3, "HSE06": 62.0}, {"member": "Y", "r²SCAN+rVV10": 58.2, "r²SCAN": 56.9, "PBEsol": 55.3, "LDA": 53.4, "HSE06": 56.2}, {"member": "La", "note": "Its own record lists a doubt. Of two searches for the stress-free polar phase, before any neutral vacancy was added, the less distorted cell was kept, which lay 11% of the way to another phase or variant. The other, at 39%, was 2 meV per formula unit lower in r²SCAN+rVV10. On the route by the tetragonal structure, in r²SCAN+rVV10, r²SCAN, PBEsol and LDA, an atom ends on another site than its own, as when it fills a vacancy. That hop is part of the route's energies and of the charge that it moves.", "r²SCAN+rVV10": 39.0, "r²SCAN": 36.5, "PBEsol": 38.0, "LDA": 43.3, "HSE06": 33.4}, {"member": "Gd", "r²SCAN+rVV10": 55.0, "r²SCAN": 53.8, "PBEsol": 52.0, "LDA": 50.2, "HSE06": 52.3}], "agreement": {"margin": 2.0, "all methods": {"on_each_member's_sign": {"agree": 4, "disagree": 0}, "on_each_pair's_order": {"disagree": 0}}, "r²SCAN against r²SCAN+rVV10": {"on_each_member's_sign": {"agree": 4, "disagree": 0}, "on_each_pair's_order": {"disagree": 0}, "mean_difference": -2.13, "mean_absolute_difference_as_percent_of_the_mean_size": 3.9, "mean_absolute_difference_in_changes_between_members_as_percent_of_their_mean_size": 9.3}, "PBEsol against r²SCAN+rVV10": {"on_each_member's_sign": {"agree": 4, "disagree": 0}, "on_each_pair's_order": {"disagree": 0}, "mean_difference": -1.85, "mean_absolute_difference_as_percent_of_the_mean_size": 3.4, "mean_absolute_difference_in_changes_between_members_as_percent_of_their_mean_size": 10.8}, "LDA against r²SCAN+rVV10": {"on_each_member's_sign": {"agree": 4, "disagree": 0}, "on_each_pair's_order": {"disagree": 0}, "mean_difference": -0.75, "mean_absolute_difference_as_percent_of_the_mean_size": 7.4, "mean_absolute_difference_in_changes_between_members_as_percent_of_their_mean_size": 39.4}, "HSE06 against r²SCAN+rVV10": {"on_each_member's_sign": {"agree": 4, "disagree": 0}, "on_each_pair's_order": {"disagree": 0}, "mean_difference": -3.83, "mean_absolute_difference_as_percent_of_the_mean_size": 7.0, "mean_absolute_difference_in_changes_between_members_as_percent_of_their_mean_size": 15.0}}}, {"quantity": "the barrier to uniform reversal across the cation planes, in meV per formula unit", "methods_and_checks": ["DFT, from structures that the learned potential PET-MAD proposed. Each semilocal functional has its own relaxations, and any other method is a single point on those of r²SCAN+rVV10. A barrier is its top over the starting state, so it leaves out the larger climb from any lower structure on the way. Barriers have no measured values. The nearest checks against measurements follow, for r²SCAN+rVV10. The steepest slope of a uniform reversal's energy against its polarisation, on the route where it's least, against the coercive fields along c of (111) HfO2 films with Ce, Y or Zr: 7.7 times as large on 5 values (mark 50%). This missed our marks. Films switch by nuclei and moving walls."], "members": [{"member": "Al", "r²SCAN+rVV10": 192.1, "r²SCAN": 202.2, "PBEsol": 185.5, "LDA": 178.2, "HSE06": 216.9}, {"member": "Y", "r²SCAN+rVV10": 150.7, "r²SCAN": 164.1, "PBEsol": 147.5, "LDA": 142.1, "HSE06": 179.6}, {"member": "La", "note": "Its own record lists a doubt. Of two searches for the stress-free polar phase, before any neutral vacancy was added, the less distorted cell was kept, which lay 11% of the way to another phase or variant. The other, at 39%, was 2 meV per formula unit lower in r²SCAN+rVV10. On the route across the cation planes, in r²SCAN+rVV10, r²SCAN, PBEsol and LDA, an atom ends on another site than its own, as when it fills a vacancy. That hop is part of the route's energies and of the charge that it moves.", "r²SCAN+rVV10": 144.9, "r²SCAN": 156.9, "PBEsol": 145.2, "LDA": 141.8, "HSE06": 171.8}, {"member": "Gd", "r²SCAN+rVV10": 147.3, "r²SCAN": 160.5, "PBEsol": 144.3, "LDA": 139.0, "HSE06": 175.9}], "agreement": {"margin": 2.0, "all methods": {"on_each_member's_sign": {"agree": 4, "disagree": 0}, "on_each_pair's_order": {"agree": 4, "disagree": 1, "too_close_to_tell": 1}}, "r²SCAN against r²SCAN+rVV10": {"on_each_member's_sign": {"agree": 4, "disagree": 0}, "on_each_pair's_order": {"disagree": 0}, "mean_difference": 12.2, "mean_absolute_difference_as_percent_of_the_mean_size": 7.7, "mean_absolute_difference_in_changes_between_members_as_percent_of_their_mean_size": 7.7}, "PBEsol against r²SCAN+rVV10": {"on_each_member's_sign": {"agree": 4, "disagree": 0}, "on_each_pair's_order": {"agree": 5, "disagree": 0, "too_close_to_tell": 1}, "mean_difference": -3.12, "mean_absolute_difference_as_percent_of_the_mean_size": 2.1, "mean_absolute_difference_in_changes_between_members_as_percent_of_their_mean_size": 14.4}, "LDA against r²SCAN+rVV10": {"on_each_member's_sign": {"agree": 4, "disagree": 0}, "on_each_pair's_order": {"agree": 4, "disagree": 1, "too_close_to_tell": 1}, "mean_difference": -8.48, "mean_absolute_difference_as_percent_of_the_mean_size": 5.3, "mean_absolute_difference_in_changes_between_members_as_percent_of_their_mean_size": 22.6}, "HSE06 against r²SCAN+rVV10": {"on_each_member's_sign": {"agree": 4, "disagree": 0}, "on_each_pair's_order": {"disagree": 0}, "mean_difference": 27.3, "mean_absolute_difference_as_percent_of_the_mean_size": 17.2, "mean_absolute_difference_in_changes_between_members_as_percent_of_their_mean_size": 9.7}}}, {"quantity": "the barrier on the lowest free path found, in meV per formula unit", "methods_and_checks": ["DFT, from structures that the learned potential PET-MAD proposed. Each semilocal functional has its own relaxations, and any other method is a single point on those of r²SCAN+rVV10. A barrier is its top over the starting state, so it leaves out the larger climb from any lower structure on the way. On a free path the rows of atoms needn't reverse in step, so its barrier depends on the cell's size. The main method is r²SCAN+rVV10. The other methods have only the saddle that is highest in the main one. Barriers have no measured values. The nearest checks against measurements follow, for r²SCAN+rVV10. The steepest slope of a uniform reversal's energy against its polarisation, on the route where it's least, against the coercive fields along c of (111) HfO2 films with Ce, Y or Zr: 7.7 times as large on 5 values (mark 50%). This missed our marks. Films switch by nuclei and moving walls."], "members": [{"member": "Al", "note": "No value, for a reason that its own record gives."}, {"member": "Y", "note": "The free path began as the route with the layers changing roles. Its own record lists a doubt. On the route with the layers changing roles, in r²SCAN+rVV10, r²SCAN, PBEsol and LDA, an atom ends on another site than its own, as when it fills a vacancy. That hop is part of the route's energies and of the charge that it moves. r²SCAN+rVV10 found no saddle near the free path's top, which was only relaxed across PET-MAD's path, and wasn't relaxed in other functionals. The free path's top lies at 2.25 eV a cell in PET-MAD and 1.05 in r²SCAN+rVV10, where an atom has moved 0.77 Å from the path. So the search is a poor guide here, and it wasn't tested that this saddle still joins the two states.", "HSE06": 26.1}, {"member": "La", "note": "The free path began as the route with the layers changing roles. Its own record lists a doubt. Of two searches for the stress-free polar phase, before any neutral vacancy was added, the less distorted cell was kept, which lay 11% of the way to another phase or variant. The other, at 39%, was 2 meV per formula unit lower in r²SCAN+rVV10. On the route with the layers changing roles, in r²SCAN+rVV10, r²SCAN, PBEsol and LDA, an atom ends on another site than its own, as when it fills a vacancy. That hop is part of the route's energies and of the charge that it moves.", "r²SCAN+rVV10": 21.2, "r²SCAN": 18.4, "PBEsol": 21.4, "LDA": 23.0, "HSE06": 15.4}, {"member": "Gd", "note": "No value, for a reason that its own record gives."}]}, {"quantity": "the polarisation that reverses by the tetragonal structure, in μC/cm²", "methods_and_checks": ["DFT, from structures that the learned potential PET-MAD proposed. Each semilocal functional has its own relaxations, and any other method is a single point on those of r²SCAN+rVV10. The nearest checks against measurements follow, for r²SCAN+rVV10. The polarisation by the tetragonal route, against spontaneous ones inferred from Y-doped HfO2 films: 12% off on 3 values (mark 20%). This met our marks. That polarisation, against √3 times the remanent one of (111) HfO2 films with Ce, Y or Zr: 2.1 times as large on 5 values (mark 20%); the changes are 46% off; 2 of 2 go the right way. This missed our marks. A remanent value counts only the part of a film that is polar and switches."], "members": [{"member": "Al", "r²SCAN+rVV10": 38.2, "r²SCAN": 35.4, "PBEsol": 39.3, "LDA": 42.4}, {"member": "Y", "r²SCAN+rVV10": 45.3, "r²SCAN": 43.8, "PBEsol": 46.2, "LDA": 48.3}, {"member": "La", "note": "Its own record lists a doubt. Of two searches for the stress-free polar phase, before any neutral vacancy was added, the less distorted cell was kept, which lay 11% of the way to another phase or variant. The other, at 39%, was 2 meV per formula unit lower in r²SCAN+rVV10. On the route by the tetragonal structure, in r²SCAN+rVV10, r²SCAN, PBEsol and LDA, an atom ends on another site than its own, as when it fills a vacancy. That hop is part of the route's energies and of the charge that it moves.", "r²SCAN+rVV10": 47.0, "r²SCAN": 45.4, "PBEsol": 47.4, "LDA": 49.6}, {"member": "Gd", "r²SCAN+rVV10": 45.2, "r²SCAN": 43.7, "PBEsol": 46.0, "LDA": 48.0}], "agreement": {"margin": 0.3, "all methods": {"on_each_member's_sign": {"agree": 4, "disagree": 0}, "on_each_pair's_order": {"agree": 5, "disagree": 0, "too_close_to_tell": 1}}, "r²SCAN against r²SCAN+rVV10": {"on_each_member's_sign": {"agree": 4, "disagree": 0}, "on_each_pair's_order": {"agree": 5, "disagree": 0, "too_close_to_tell": 1}, "mean_difference": -1.85, "mean_absolute_difference_as_percent_of_the_mean_size": 4.2, "mean_absolute_difference_in_changes_between_members_as_percent_of_their_mean_size": 15.1}, "PBEsol against r²SCAN+rVV10": {"on_each_member's_sign": {"agree": 4, "disagree": 0}, "on_each_pair's_order": {"agree": 5, "disagree": 0, "too_close_to_tell": 1}, "mean_difference": 0.8, "mean_absolute_difference_as_percent_of_the_mean_size": 1.8, "mean_absolute_difference_in_changes_between_members_as_percent_of_their_mean_size": 8.3}, "LDA against r²SCAN+rVV10": {"on_each_member's_sign": {"agree": 4, "disagree": 0}, "on_each_pair's_order": {"agree": 5, "disagree": 0, "too_close_to_tell": 1}, "mean_difference": 3.15, "mean_absolute_difference_as_percent_of_the_mean_size": 7.2, "mean_absolute_difference_in_changes_between_members_as_percent_of_their_mean_size": 18.9}}}, {"quantity": "the polarisation that reverses across the cation planes, in μC/cm²", "methods_and_checks": ["DFT, from structures that the learned potential PET-MAD proposed. Each semilocal functional has its own relaxations, and any other method is a single point on those of r²SCAN+rVV10. The nearest checks against measurements follow, for r²SCAN+rVV10. The polarisation by the tetragonal route, against spontaneous ones inferred from Y-doped HfO2 films: 12% off on 3 values (mark 20%). This met our marks. That polarisation, against √3 times the remanent one of (111) HfO2 films with Ce, Y or Zr: 2.1 times as large on 5 values (mark 20%); the changes are 46% off; 2 of 2 go the right way. This missed our marks. A remanent value counts only the part of a film that is polar and switches."], "members": [{"member": "Al", "r²SCAN+rVV10": 80.9, "r²SCAN": 83.0, "PBEsol": 79.7, "LDA": 78.8}, {"member": "Y", "r²SCAN+rVV10": 71.1, "r²SCAN": 71.7, "PBEsol": 70.4, "LDA": 70.3}, {"member": "La", "note": "Its own record lists a doubt. Of two searches for the stress-free polar phase, before any neutral vacancy was added, the less distorted cell was kept, which lay 11% of the way to another phase or variant. The other, at 39%, was 2 meV per formula unit lower in r²SCAN+rVV10. On the route across the cation planes, in r²SCAN+rVV10, r²SCAN, PBEsol and LDA, an atom ends on another site than its own, as when it fills a vacancy. That hop is part of the route's energies and of the charge that it moves.", "r²SCAN+rVV10": 70.9, "r²SCAN": 72.6, "PBEsol": 71.5, "LDA": 71.7}, {"member": "Gd", "r²SCAN+rVV10": 70.7, "r²SCAN": 71.6, "PBEsol": 70.3, "LDA": 70.3}], "agreement": {"margin": 0.3, "all methods": {"on_each_member's_sign": {"agree": 4, "disagree": 0}, "on_each_pair's_order": {"agree": 3, "disagree": 0, "too_close_to_tell": 3}}, "r²SCAN against r²SCAN+rVV10": {"on_each_member's_sign": {"agree": 4, "disagree": 0}, "on_each_pair's_order": {"agree": 3, "disagree": 0, "too_close_to_tell": 3}, "mean_difference": 1.32, "mean_absolute_difference_as_percent_of_the_mean_size": 1.8, "mean_absolute_difference_in_changes_between_members_as_percent_of_their_mean_size": 17.2}, "PBEsol against r²SCAN+rVV10": {"on_each_member's_sign": {"agree": 4, "disagree": 0}, "on_each_pair's_order": {"agree": 3, "disagree": 0, "too_close_to_tell": 3}, "mean_difference": -0.425, "mean_absolute_difference_as_percent_of_the_mean_size": 1.0, "mean_absolute_difference_in_changes_between_members_as_percent_of_their_mean_size": 18.5}, "LDA against r²SCAN+rVV10": {"on_each_member's_sign": {"agree": 4, "disagree": 0}, "on_each_pair's_order": {"agree": 3, "disagree": 0, "too_close_to_tell": 3}, "mean_difference": -0.625, "mean_absolute_difference_as_percent_of_the_mean_size": 1.4, "mean_absolute_difference_in_changes_between_members_as_percent_of_their_mean_size": 29.5}}}]}